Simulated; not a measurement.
{"material": "amorphous Sb₄₀Se₆₀", "family": "infrared chalcogenide glasses", "design": {"base": "Se", "second": "Sb", "second_percent": 40, "third": null, "third_percent": 0, "fourth": null, "fourth_percent": 0}, "nominal_atomic_percent": {"Sb": 40.0, "Se": 60.0}, "method": "One cell of this glass, which learned potentials quenched from the melt and DFT then relaxed. One cell's values scatter about the glass's. The melts were cooled under a load, which was chosen to bring six trial glasses near their measured densities. So fast a quench leaves more disorder than a real glass has, and the composition may really crystallise or unmix. VASP then calculated the cells in r²SCAN+rVV10 at one k-point, without spin. A cell counts as relaxed if no force is over 0.15 eV/Å. A learned potential proposes how the ions follow a strain or a field, and directions in which it slides are pinned. That can leave one cell's modulus a fifth too high. The moduli are Voigt's averages, an upper bound. Neighbours are counted within 0.4 Å of the sum of their covalent radii but not across four-membered rings, and their means are over the atoms. The mean bond length averages each kind of bond's median. The formation energy is from the elements' crystals and molecules, whose runs had their own cutoff and k-meshes, with no correction. The electrons' responses are plain r²SCAN's. The spectrum is of independent electrons on a finer mesh, with the empty bands raised by HSE06's shift. Tauc's line is fitted where α is 100,000 to 400,000 per cm. The index is at 1550 nm, from that spectrum alone. The index leaves out the defects' absorption, below the Tauc gap or under 0.25 eV in r²SCAN. A nearly gapless cell's index can be a fifth from the others'.", "check_against_measurements": {"summary": "Against measurements on chalcogenide films and glasses, this method's mean error, and its root-mean-square error in a change, were: density 3% low and 4% (32 cases, and 1 with no value); Young's modulus 14% low and 20% (32 cases); index 7% high and 11% (18 cases); dielectric constant κ 4% high and 24% (8 cases, and 2 with no value); Tauc gap 22% low and 29% (27 cases). Over amorphous materials of all sorts, they were 1% high and 2% for 50 bond lengths, and 1% high and 13% for 53 coordination numbers. Between like materials the Tauc gap did no better than predicting no change. There were too few cases to judge dielectric constant κ. No formation energy or thermal conductivity was compared.", "properties": {"density": {"bar": "met", "least_change_taken_as_resolved": "10%"}, "Young's modulus": {"bar": "missed, with an error in a change of 20%, against a bar of 13% and 44% for predicting no change", "least_change_taken_as_resolved": "22%"}, "refractive index": {"bar": "missed, with an error in a change of 11%, against a bar of 3.5% and 22% for predicting no change", "least_change_taken_as_resolved": "13%"}, "mean bond length": {"bar": "missed, with an error in a change of 2.7% among films, against a bar of 2% and 22% for predicting no change", "least_change_taken_as_resolved": "4%"}, "mean coordination number": {"bar": "missed, with an error in a change of 13% (15% among films), against a bar of 10% and 69% for predicting no change", "least_change_taken_as_resolved": "17%"}}, "failed": {"Tauc gap, between like materials": "an error in a change of 29%, against a bar of 9% and 24% for predicting no change"}}, "atoms_in_the_cell": {"Sb": 40, "Se": 60}, "density_g_per_cm3": 5.151, "youngs_modulus_gpa": 16.178, "mean_coordination": 2.48, "mean_bond_length_angstrom": 2.638, "formation_energy_ev_per_atom": -0.19, "static_dielectric_constant": 25.096, "refractive_index": 3.232, "tauc_gap_ev": 1.396, "bulk_modulus_gpa": 14.956, "shear_modulus_gpa": 6.129, "electronic_dielectric_constant": 9.807, "hse06_gap_between_levels_at_gamma_ev": 1.244, "failures": [], "structure_from_the_learned_potential": {"cubic_cell_side_angstrom": 14.427, "positions_angstrom": {"Sb": [[13.881, 12.505, 6.008], [5.827, 10.117, 6.419], [11.336, 1.394, 10.573], [4.945, 2.138, 3.988], [6.124, 4.062, 8.606], [13.424, 1.877, 14.016], [5.182, 4.215, 12.554], [9.215, 5.167, 4.331], [5.031, 7.704, 9.425], [13.377, 7.871, 10.661], [5.1, 0.758, 0.322], [9.384, 8.427, 1.852], [0.843, 3.225, 7.838], [8.642, 7.104, 12.576], [8.368, 12.03, 0.137], [7.701, 10.795, 9.786], [3.589, 13.568, 6.595], [12.157, 5.163, 12.263], [0.106, 0.314, 3.126], [2.653, 13.245, 13.276], [3.877, 11.286, 10.03], [0.998, 9.268, 3.7], [9.203, 1.081, 3.487], [13.746, 6.81, 7.113], [11.014, 10.258, 4.618], [0.29, 10.657, 12.847], [1.709, 5.036, 11.468], [4.782, 8.969, 2.459], [3.813, 5.431, 3.539], [10.858, 12.035, 11.691], [14.393, 3.692, 4.285], [9.924, 14.322, 7.096], [11.438, 10.183, 8.315], [10.007, 3.144, 8.261], [11.848, 13.19, 1.067], [2.339, 0.511, 9.898], [12.715, 6.969, 1.946], [6.209, 12.78, 2.941], [8.839, 3.064, 13.477], [2.134, 6.769, 0.167]], "Se": [[11.599, 6.372, 4.269], [0.971, 7.498, 9.045], [4.018, 14.087, 2.514], [11.756, 12.753, 4.38], [1.307, 11.895, 4.361], [7.748, 7.059, 3.305], [2.757, 10.109, 12.117], [0.045, 1.551, 6.079], [7.752, 8.907, 14.312], [1.541, 2.475, 2.584], [0.006, 13.094, 1.063], [13.426, 9.991, 6.459], [5.88, 10.225, 11.501], [11.355, 0.359, 13.362], [9.169, 3.42, 2.383], [8.873, 10.7, 3.017], [7.381, 8.457, 8.526], [5.815, 12.492, 7.622], [8.425, 13.022, 12.113], [4.512, 11.123, 4.271], [2.432, 9.749, 1.54], [2.661, 1.331, 13.888], [7.772, 5.306, 14.293], [3.481, 6.764, 12.222], [8.409, 5.088, 7.724], [12.003, 4.01, 0.127], [1.809, 12.78, 8.366], [0.525, 13.393, 11.859], [13.007, 4.567, 8.198], [3.974, 1.322, 7.906], [11.406, 7.576, 8.211], [11.567, 10.959, 13.932], [9.823, 9.717, 10.858], [5.939, 4.499, 4.732], [1.508, 4.275, 13.942], [12.016, 14.071, 8.684], [3.912, 7.791, 4.622], [14.352, 7.898, 13.165], [9.452, 10.697, 6.719], [9.861, 4.3, 11.32], [5.535, 2.955, 1.596], [13.637, 10.486, 10.508], [1.704, 4.825, 5.959], [5.809, 11.675, 0.551], [13.583, 2.434, 11.197], [8.335, 1.191, 8.748], [3.659, 9.367, 7.679], [12.379, 1.504, 2.316], [8.064, 0.15, 1.187], [10.687, 2.146, 5.919], [11.09, 7.36, 13.308], [6.574, 5.495, 10.741], [7.027, 0.868, 4.955], [6.766, 2.08, 12.201], [0.645, 6.234, 2.787], [4.735, 5.95, 7.533], [4.663, 6.36, 1.234], [4.325, 13.801, 11.225], [3.548, 3.337, 10.628], [13.201, 9.571, 2.306]]}}, "structure_relaxed_by_dft": {"cubic_cell_side_angstrom": 14.577, "positions_angstrom": {"Sb": [[13.912, 12.63, 5.966], [5.874, 10.273, 6.432], [11.544, 1.44, 10.84], [5.014, 2.162, 4.013], [6.126, 4.117, 8.769], [13.53, 1.971, 14.263], [5.223, 4.348, 12.704], [9.392, 5.252, 4.412], [5.091, 7.816, 9.504], [13.506, 7.941, 10.777], [5.164, 0.771, 0.307], [9.49, 8.474, 1.834], [0.849, 3.334, 7.877], [8.719, 7.176, 12.719], [8.544, 12.273, 0.208], [7.817, 10.86, 9.817], [3.615, 13.744, 6.669], [12.245, 5.244, 12.423], [14.518, 0.326, 3.186], [2.748, 13.4, 13.364], [3.964, 11.414, 10.071], [1.037, 9.391, 3.736], [9.28, 1.102, 3.635], [13.88, 6.891, 7.2], [11.084, 10.265, 4.591], [0.384, 10.775, 12.865], [1.727, 5.052, 11.583], [4.811, 9.047, 2.508], [3.889, 5.486, 3.501], [11.004, 12.082, 11.819], [14.509, 3.738, 4.358], [10.105, 14.452, 7.396], [11.568, 10.266, 8.302], [10.061, 3.196, 8.417], [11.976, 13.312, 1.022], [2.323, 0.482, 9.955], [12.874, 7.026, 2.005], [6.306, 12.934, 3.013], [8.862, 3.135, 13.618], [2.141, 6.835, 0.125]], "Se": [[11.756, 6.428, 4.327], [0.948, 7.586, 9.142], [4.119, 14.242, 2.517], [11.828, 12.775, 4.29], [1.302, 11.976, 4.438], [7.89, 7.036, 3.267], [2.777, 10.155, 12.071], [0.078, 1.584, 6.208], [7.863, 8.998, 14.455], [1.442, 2.409, 2.642], [14.569, 13.378, 1.031], [13.549, 10.122, 6.48], [5.977, 10.41, 11.553], [11.452, 0.454, 13.505], [9.247, 3.444, 2.528], [8.941, 10.723, 3.048], [7.471, 8.521, 8.633], [5.849, 12.637, 7.656], [8.6, 13.142, 12.311], [4.543, 11.226, 4.322], [2.482, 9.885, 1.596], [2.704, 1.312, 14.052], [7.811, 5.391, 14.442], [3.48, 6.813, 12.34], [8.392, 5.014, 7.728], [12.07, 4.094, 0.143], [1.82, 12.933, 8.406], [0.591, 13.476, 11.965], [13.106, 4.623, 8.182], [4.007, 1.312, 8.033], [11.53, 7.663, 8.263], [11.803, 11.073, 14.072], [9.931, 9.799, 10.957], [5.977, 4.548, 4.718], [1.515, 4.346, 14.092], [12.263, 14.324, 8.952], [3.971, 7.83, 4.647], [14.512, 7.95, 13.213], [9.558, 10.723, 6.697], [9.929, 4.37, 11.483], [5.601, 2.968, 1.614], [13.722, 10.565, 10.589], [1.693, 4.904, 5.954], [6.005, 11.831, 0.606], [13.774, 2.499, 11.426], [8.498, 1.153, 8.999], [3.738, 9.482, 7.735], [12.383, 1.481, 2.273], [8.08, 0.172, 1.323], [10.767, 2.064, 6.09], [11.188, 7.441, 13.44], [6.632, 5.597, 10.858], [7.066, 0.905, 5.062], [6.788, 2.164, 12.36], [0.624, 6.188, 2.766], [4.848, 6.038, 7.61], [4.701, 6.48, 1.212], [4.344, 13.984, 11.288], [3.602, 3.379, 10.799], [13.4, 9.618, 2.33]]}}, "run_times": ["melt and quench on a learned NEP in LAMMPS, and an anneal on PET-MAD-S 1.6, 6 runs (100 atoms): 774 to 1,370 s each on 4 vCPUs (AMD EPYC, Intel Xeon).", "r²SCAN+rVV10 relaxation in VASP, 6 runs (100 atoms): 333 to 1,267 s each on 16 vCPUs (AMD EPYC, Intel Xeon).", "r²SCAN response to a field in VASP, 3 runs (100 atoms): 1,428 to 6,536 s each on 16 vCPUs (AMD EPYC, Intel Xeon).", "r²SCAN+rVV10 force constants in VASP, 3 runs (100 atoms): 419 to 495 s each on 16 vCPUs (AMD EPYC, Intel Xeon).", "r²SCAN+rVV10 elastic constants in VASP, 6 runs (100 atoms): 641 to 1,276 s each on 16 vCPUs (AMD EPYC, Intel Xeon).", "HSE06 levels in VASP, 4 runs (100 atoms): 137 to 197 s each on 16 vCPUs (AMD EPYC, Intel Xeon).", "r²SCAN optical spectrum in VASP, 4 runs (100 atoms): 421 to 654 s each on 16 vCPUs (AMD EPYC, Intel Xeon).", "r²SCAN response to a field in VASP, with no result: 73 s on 16 vCPUs (Intel Xeon)."]}